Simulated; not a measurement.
{"material": "amorphous Ta₈₄Te₁₆ oxide", "family": "optical oxide films and glasses", "design": {"base": "Ta", "second": "Te", "second_percent": 16, "third": null, "third_percent": 0, "fourth": null, "fourth_percent": 0}, "nominal_atomic_percent": {"O": 70.76, "Ta": 24.56, "Te": 4.68}, "method": "One cell of this glass, which learned potentials quenched from the melt and DFT then relaxed. One cell's values scatter about the glass's. Springs kept the hot anions from pairing. So fast a quench leaves more disorder than a real glass has, and the composition may really crystallise or unmix. VASP then calculated the cells in r²SCAN+rVV10 at one k-point, without spin. A cell counts as relaxed if no force is over 0.15 eV/Å. A learned potential proposes how the ions follow a strain or a field, and directions in which it slides are pinned. That can leave one cell's modulus a fifth too high. The moduli are Voigt's averages, an upper bound. Neighbours are counted within 1.32 times the cation's usual distance to its three nearest anions, and their means are over the cations. The mean bond length averages each kind of bond's median. The formation energy is from the elements' crystals and molecules, whose runs had their own cutoff and k-meshes, with no correction. The electrons' responses are plain r²SCAN's. The spectrum is of independent electrons on a finer mesh, with the empty bands raised by HSE06's shift. Tauc's line is fitted where α is 30,000 to 200,000 per cm, and no gap is given where it ends well below the cells' lowest transitions. The index is at 633 nm, from ε∞ in a finite field, with that spectrum's dispersion.", "check_against_measurements": {"summary": "Against measurements on dense films and bulk glasses of oxides and oxynitrides, this method's mean error, and its root-mean-square error in a change, were: density 1% low and 5% (45 cases); Young's modulus 18% low and 21% (29 cases); index 1% high and 3% (34 cases); dielectric constant κ 3% low and 37% (76 cases); Tauc gap 13% low and 23% (31 cases, and 1 with no value). Over amorphous materials of all sorts, they were 1% high and 2% for 50 bond lengths, and 1% high and 13% for 53 coordination numbers. No formation energy or thermal conductivity was compared.", "properties": {"density": {"bar": "met", "least_change_taken_as_resolved": "12%"}, "Young's modulus": {"bar": "missed, with an error in a change of 21% (23% among films), against a bar of 11% and 64% for predicting no change", "least_change_taken_as_resolved": "26%"}, "refractive index": {"bar": "missed, with an error in a change of 4.1% among films, against a bar of 3.5% and 19% for predicting no change", "least_change_taken_as_resolved": "7%"}, "dielectric constant κ": {"bar": "missed, with an error in a change of 37% (45% among films), against a bar of 15% and 90% for predicting no change", "least_change_taken_as_resolved": "57%"}, "Tauc gap": {"bar": "missed, with an error in a change of 23%, against a bar of 9% and 39% for predicting no change", "least_change_taken_as_resolved": "26%"}, "mean bond length": {"bar": "missed, with an error in a change of 2.7% among films, against a bar of 2% and 22% for predicting no change", "least_change_taken_as_resolved": "4%"}, "mean coordination number": {"bar": "missed, with an error in a change of 13% (15% among films), against a bar of 10% and 69% for predicting no change", "least_change_taken_as_resolved": "17%"}}}, "atoms_in_the_cell": {"O": 68, "Ta": 24, "Te": 4}, "density_g_per_cm3": 6.976, "youngs_modulus_gpa": 72.178, "mean_coordination": 5.286, "mean_bond_length_angstrom": 1.945, "formation_energy_ev_per_atom": -2.765, "static_dielectric_constant": 18.485, "refractive_index": 2.082, "tauc_gap_ev": 4.328, "bulk_modulus_gpa": 39.221, "shear_modulus_gpa": 30.243, "electronic_dielectric_constant": 4.146, "hse06_gap_between_levels_at_gamma_ev": 4.048, "failures": [], "structure_from_the_learned_potential": {"cubic_cell_side_angstrom": 11.297, "positions_angstrom": {"O": [[7.546, 4.977, 2.503], [5.276, 5.85, 0.157], [9.917, 10.178, 4.515], [7.34, 8.145, 3.481], [5.252, 2.082, 3.816], [1.181, 3.993, 3.003], [2.353, 11.066, 7.498], [9.888, 2.667, 5.079], [5.767, 6.706, 6.746], [4.054, 11.255, 5.394], [7.75, 3.444, 0.08], [10.074, 2.449, 10.617], [8.605, 2.852, 8.601], [3.901, 11.171, 0.016], [5.8, 1.569, 6.734], [2.109, 8.577, 7.26], [1.498, 10.019, 4.775], [10.459, 7.473, 3.161], [3.696, 8.464, 4.929], [3.773, 6.618, 8.669], [9.56, 5.094, 10.019], [11.16, 7.947, 5.752], [1.179, 7.429, 9.666], [8.028, 0.865, 3.839], [10.18, 4.52, 7.345], [7.815, 9.463, 8.498], [5.182, 3.012, 1.205], [2.997, 4.34, 8.03], [1.055, 6.107, 7.561], [6.253, 9.009, 0.986], [9.013, 0.395, 6.64], [6.644, 1.661, 9.368], [1.693, 0.784, 1.404], [0.047, 1.117, 3.833], [10.891, 9.717, 8.049], [3.421, 1.914, 9.335], [3.247, 10.233, 2.645], [2.513, 1.652, 3.925], [1.699, 6.895, 3.537], [0.771, 4.265, 9.724], [0.443, 9.895, 2.465], [9.222, 0.252, 9.655], [4.729, 3.796, 5.864], [8.075, 6.614, 0.298], [5.53, 6.336, 4.129], [4.55, 8.044, 2.515], [0.694, 6.703, 1.042], [5.774, 4.292, 8.26], [3.668, 5.293, 2.488], [7.708, 3.586, 6.275], [7.602, 0.849, 0.688], [4.826, 9.331, 7.343], [8.377, 6.06, 5.413], [10.056, 8.176, 10.798], [10.251, 4.853, 1.687], [5.572, 8.318, 9.687], [7.412, 6.826, 8.771], [2.916, 5.639, 10.872], [2.699, 3.132, 0.416], [1.3, 0.767, 9.958], [0.249, 2.206, 8.006], [5.527, 0.138, 2.081], [10.668, 5.156, 4.486], [9.995, 7.269, 8.269], [3.523, 8.507, 0.149], [2.764, 2.166, 6.491], [3.324, 5.945, 5.62], [7.249, 8.661, 6.178]], "Ta": [[6.361, 8.281, 7.918], [0.126, 5.822, 2.859], [3.56, 6.846, 3.974], [0.383, 7.885, 7.52], [2.648, 1.305, 11.076], [3.299, 9.732, 6.315], [4.409, 1.816, 5.453], [6.783, 2.822, 7.795], [9.493, 0.773, 4.801], [1.979, 5.52, 9.105], [8.983, 6.825, 9.77], [4.408, 5.171, 7.024], [6.957, 7.159, 5.1], [3.986, 4.45, 0.909], [11.234, 8.95, 4.104], [2.047, 1.453, 8.134], [9.263, 10.566, 8.146], [10.453, 3.403, 9.074], [8.498, 4.904, 1.005], [1.719, 11.206, 3.058], [4.318, 7.162, 10.435], [4.574, 9.943, 1.312], [8.175, 1.761, 10.511], [9.355, 4.416, 5.751]], "Te": [[6.439, 1.808, 2.252], [6.332, 7.364, 2.024], [0.584, 8.246, 0.014], [1.03, 2.787, 4.436]]}}, "structure_relaxed_by_dft": {"cubic_cell_side_angstrom": 11.225, "positions_angstrom": {"O": [[7.776, 4.774, 2.566], [5.248, 5.838, 0.192], [9.828, 10.091, 4.432], [7.314, 8.15, 3.514], [5.224, 2.19, 3.797], [1.215, 3.91, 2.968], [2.203, 11.076, 7.298], [9.81, 2.646, 4.929], [5.691, 6.757, 6.777], [4.014, 11.148, 5.277], [7.562, 3.448, 0.048], [9.875, 2.505, 10.54], [8.439, 2.875, 8.453], [4.017, 11.069, 0.01], [5.906, 1.336, 6.607], [2.042, 8.567, 7.279], [1.519, 9.879, 4.725], [10.402, 7.382, 3.09], [3.673, 8.254, 4.987], [3.732, 6.571, 8.635], [9.376, 5.073, 9.907], [11.055, 7.894, 5.712], [1.135, 7.412, 9.613], [7.915, 0.828, 3.707], [10.11, 4.487, 7.215], [7.69, 9.499, 8.531], [5.086, 2.866, 1.137], [2.96, 4.259, 8.11], [1.057, 6.058, 7.496], [6.24, 8.848, 0.993], [8.963, 0.412, 6.528], [6.441, 1.73, 9.195], [1.79, 0.725, 1.332], [0.056, 1.059, 3.778], [10.762, 9.637, 8.041], [3.521, 1.834, 9.187], [3.253, 10.078, 2.646], [2.488, 1.6, 3.856], [1.756, 6.745, 3.534], [0.636, 4.296, 9.699], [0.45, 9.799, 2.405], [9.118, 0.35, 9.547], [5.003, 3.592, 6.272], [8.097, 6.538, 0.418], [5.613, 6.218, 4.165], [4.594, 7.876, 2.556], [0.73, 6.79, 1.028], [5.826, 4.44, 8.402], [3.7, 5.154, 2.497], [7.643, 3.588, 6.127], [7.376, 0.848, 0.591], [4.7, 9.372, 7.29], [8.398, 6.15, 5.489], [9.97, 8.182, 10.758], [10.378, 4.76, 1.498], [5.368, 8.432, 9.662], [7.232, 6.921, 8.861], [2.875, 5.634, 10.847], [2.651, 3.133, 0.294], [1.36, 0.805, 9.858], [0.244, 2.249, 7.94], [5.533, 0.088, 2.213], [10.587, 5.111, 4.342], [9.863, 7.196, 8.229], [3.41, 8.44, 0.263], [2.802, 2.222, 6.369], [3.466, 5.612, 5.575], [7.167, 8.728, 6.2]], "Ta": [[6.223, 8.37, 7.914], [0.207, 5.752, 2.759], [3.623, 6.661, 3.986], [0.324, 7.825, 7.495], [2.76, 1.306, 10.937], [3.166, 9.667, 6.202], [4.471, 1.745, 5.434], [6.595, 2.885, 7.597], [9.394, 0.76, 4.686], [1.892, 5.49, 9.101], [8.848, 6.845, 9.762], [4.429, 5.162, 7.208], [6.933, 7.185, 5.156], [3.992, 4.391, 0.872], [11.14, 8.85, 4.038], [2.042, 1.517, 8.025], [9.158, 10.545, 8.071], [10.277, 3.413, 8.968], [8.564, 4.78, 0.967], [1.739, 11.118, 2.994], [4.249, 7.158, 10.435], [4.6, 9.861, 1.342], [7.957, 1.806, 10.341], [9.278, 4.419, 5.618]], "Te": [[6.433, 1.771, 2.231], [6.389, 7.253, 2.085], [0.572, 8.318, 0.002], [1.03, 2.729, 4.402]]}}, "run_times": ["melt and quench on the learned potential PET-MAD-S 1.6 (with VASP's single points, to correct its pressure), 6 runs (96 to 99 atoms): 3,482 to 4,492 s each on 4 vCPUs (Intel Xeon).", "r²SCAN+rVV10 relaxation in VASP, 6 runs (96 to 99 atoms): 386 to 2,611 s each on 16 vCPUs (AMD EPYC, Intel Xeon).", "r²SCAN response to a field in VASP, 4 runs (96 to 99 atoms): 2,263 to 3,132 s each on 16 vCPUs (AMD EPYC, Intel Xeon).", "r²SCAN+rVV10 force constants in VASP, 4 runs (96 to 99 atoms): 706 to 883 s each on 16 vCPUs (AMD EPYC).", "r²SCAN+rVV10 elastic constants in VASP, 6 runs (96 to 99 atoms): 774 to 1,881 s each on 16 vCPUs (AMD EPYC, Intel Xeon).", "HSE06 levels in VASP, 4 runs (96 to 99 atoms): 317 to 397 s each on 16 vCPUs (AMD EPYC, Intel Xeon).", "r²SCAN optical spectrum in VASP, 4 runs (96 to 99 atoms): 502 to 1,079 s each on 16 vCPUs (AMD EPYC, Intel Xeon)."]}